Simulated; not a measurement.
{"series": "recombinative desorption, as the site's atoms change (reaction: F* + H* → HF(g); crystal: Ge; face: (110); cover of the other sites: H; site: two top atoms that face each other across a trough)", "what_changes": "the site's atoms", "about": "These values are gathered from the members' own records, and the series may have further members that aren't given here. A pair of members is compared in the methods that have both. The methods disagree on it if two put it in opposite orders, each by more than any stated margin, and it's otherwise too close to tell if one is within that margin. Signs are counted likewise. A percentage is null where the mean size is within the margin. Agreement between methods doesn't show that they're right.", "quantities": [{"quantity": "the largest rise on the whole way from the reactants to the products, any desorption included, in eV", "methods_and_checks": [{"for": ["at two top atoms that face each other across a trough (Ge–F and Ge–H)"], "about": "Plane-wave PAW DFT on slabs in the DFT code, with no zero-point terms. A learned potential proposed the structures, r²SCAN+rVV10 converged them, and any other method is a single point on those. This sort of step missed our check against measurements. Against 6 measured barriers to the desorption of H₂ from Si, Ge and diamond, and of HCl and HBr from Ge, with zero-point terms added and the lowest of our mechanisms for each, r²SCAN+rVV10 was off by 0.33 eV on average (15% of their mean size), and too high in 4. On the same structures the error was 0.34 eV (15%) in HSE06-D3(BJ), 0.43 eV (19%) in rev-vdW-DF2, 0.49 eV (21%) in RPBE. Of 8 differences over 0.3 eV between those cases, r²SCAN+rVV10 had the right sign in 8, and was off by 0.63 eV (39%) on average. Most of the references rest on desorption peaks with an assumed prefactor, and are uncertain by about 15%. The largest misses, on diamond, are each for one mechanism. RPBE has no dispersion term, so can put a state that dispersion binds, as it does a large adsorbed molecule, far too high. The methods' agreement is therefore also counted without it."}, {"for": ["at two top atoms that face each other across a trough (Ge–F and Sn–H)"], "about": "Plane-wave PAW DFT on slabs in the DFT code, with no zero-point terms. A learned potential proposed the structures, r²SCAN+rVV10 converged them, and any other method is a single point on those. This sort of step missed our check against measurements. Against 6 measured barriers to the desorption of H₂ from Si, Ge and diamond, and of HCl and HBr from Ge, with zero-point terms added and the lowest of our mechanisms for each, r²SCAN+rVV10 was off by 0.33 eV on average (15% of their mean size), and too high in 4. On the same structures the error was 0.34 eV (15%) in HSE06-D3(BJ), 0.43 eV (19%) in rev-vdW-DF2, 0.49 eV (21%) in RPBE. Of 8 differences over 0.3 eV between those cases, r²SCAN+rVV10 had the right sign in 8, and was off by 0.63 eV (39%) on average. Most of the references rest on desorption peaks with an assumed prefactor, and are uncertain by about 15%. The largest misses, on diamond, are each for one mechanism. RPBE has no dispersion term, so can put a state that dispersion binds, as it does a large adsorbed molecule, far too high. The methods' agreement is therefore also counted without it. A value “on a cluster” is a hybrid's on the slab, corrected to the named method on a cluster that is cut from it, and so isn't independent of that hybrid's."}], "members": [{"member": "at two top atoms that face each other across a trough (Ge–F and Ge–H)", "note": "No saddle was found.", "r²SCAN+rVV10": 2.09, "HSE06-D3(BJ)": 1.99, "rev-vdW-DF2": 1.85, "RPBE": 1.61}, {"member": "at two top atoms that face each other across a trough (Ge–F and Sn–H)", "r²SCAN+rVV10": 1.77, "HSE06-D3(BJ)": 1.69, "rev-vdW-DF2": 1.31, "RPBE": 1.1, "ωB97M-V on a cluster": 2.16}], "agreement": {"margin": 0.03, "all methods but RPBE and ωB97M-V on a cluster": {"on_each_member's_sign": {"agree": 2, "disagree": 0}, "on_each_pair's_order": {"agree": 1, "disagree": 0}}, "all methods": {"on_each_member's_sign": {"agree": 2, "disagree": 0}, "on_each_pair's_order": {"agree": 1, "disagree": 0}}, "HSE06-D3(BJ) against r²SCAN+rVV10": {"on_each_member's_sign": {"agree": 2, "disagree": 0}, "on_each_pair's_order": {"agree": 1, "disagree": 0}, "mean_difference": -0.09, "mean_absolute_difference_as_percent_of_the_mean_size": 4.7, "mean_absolute_difference_in_changes_between_members_as_percent_of_their_mean_size": 6.2}, "rev-vdW-DF2 against r²SCAN+rVV10": {"on_each_member's_sign": {"agree": 2, "disagree": 0}, "on_each_pair's_order": {"agree": 1, "disagree": 0}, "mean_difference": -0.35, "mean_absolute_difference_as_percent_of_the_mean_size": 18.1, "mean_absolute_difference_in_changes_between_members_as_percent_of_their_mean_size": 68.8}, "RPBE against r²SCAN+rVV10": {"on_each_member's_sign": {"agree": 2, "disagree": 0}, "on_each_pair's_order": {"agree": 1, "disagree": 0}, "mean_difference": -0.575, "mean_absolute_difference_as_percent_of_the_mean_size": 29.8, "mean_absolute_difference_in_changes_between_members_as_percent_of_their_mean_size": 59.4}}}, {"quantity": "the reaction energy, in eV", "methods_and_checks": [{"for": ["at two top atoms that face each other across a trough (Ge–F and Ge–H)"], "about": "Plane-wave PAW DFT on slabs in the DFT code, with no zero-point terms. A learned potential proposed the structures, r²SCAN+rVV10 converged them, and any other method is a single point on those. This sort of step missed our check against measurements. Against 6 measured barriers to the desorption of H₂ from Si, Ge and diamond, and of HCl and HBr from Ge, with zero-point terms added and the lowest of our mechanisms for each, r²SCAN+rVV10 was off by 0.33 eV on average (15% of their mean size), and too high in 4. On the same structures the error was 0.34 eV (15%) in HSE06-D3(BJ), 0.43 eV (19%) in rev-vdW-DF2, 0.49 eV (21%) in RPBE. Of 8 differences over 0.3 eV between those cases, r²SCAN+rVV10 had the right sign in 8, and was off by 0.63 eV (39%) on average. Most of the references rest on desorption peaks with an assumed prefactor, and are uncertain by about 15%. The largest misses, on diamond, are each for one mechanism. RPBE has no dispersion term, so can put a state that dispersion binds, as it does a large adsorbed molecule, far too high. The methods' agreement is therefore also counted without it."}, {"for": ["at two top atoms that face each other across a trough (Ge–F and Sn–H)"], "about": "Plane-wave PAW DFT on slabs in the DFT code, with no zero-point terms. A learned potential proposed the structures, r²SCAN+rVV10 converged them, and any other method is a single point on those. This sort of step missed our check against measurements. Against 6 measured barriers to the desorption of H₂ from Si, Ge and diamond, and of HCl and HBr from Ge, with zero-point terms added and the lowest of our mechanisms for each, r²SCAN+rVV10 was off by 0.33 eV on average (15% of their mean size), and too high in 4. On the same structures the error was 0.34 eV (15%) in HSE06-D3(BJ), 0.43 eV (19%) in rev-vdW-DF2, 0.49 eV (21%) in RPBE. Of 8 differences over 0.3 eV between those cases, r²SCAN+rVV10 had the right sign in 8, and was off by 0.63 eV (39%) on average. Most of the references rest on desorption peaks with an assumed prefactor, and are uncertain by about 15%. The largest misses, on diamond, are each for one mechanism. RPBE has no dispersion term, so can put a state that dispersion binds, as it does a large adsorbed molecule, far too high. The methods' agreement is therefore also counted without it. A value “on a cluster” is a hybrid's on the slab, corrected to the named method on a cluster that is cut from it, and so isn't independent of that hybrid's."}], "members": [{"member": "at two top atoms that face each other across a trough (Ge–F and Ge–H)", "r²SCAN+rVV10": 2.09, "HSE06-D3(BJ)": 1.99, "rev-vdW-DF2": 1.85, "RPBE": 1.61}, {"member": "at two top atoms that face each other across a trough (Ge–F and Sn–H)", "r²SCAN+rVV10": 1.77, "HSE06-D3(BJ)": 1.69, "rev-vdW-DF2": 1.31, "RPBE": 1.1, "ωB97M-V on a cluster": 2.16}], "agreement": {"margin": 0.03, "all methods but RPBE and ωB97M-V on a cluster": {"on_each_member's_sign": {"agree": 2, "disagree": 0}, "on_each_pair's_order": {"agree": 1, "disagree": 0}}, "all methods": {"on_each_member's_sign": {"agree": 2, "disagree": 0}, "on_each_pair's_order": {"agree": 1, "disagree": 0}}, "HSE06-D3(BJ) against r²SCAN+rVV10": {"on_each_member's_sign": {"agree": 2, "disagree": 0}, "on_each_pair's_order": {"agree": 1, "disagree": 0}, "mean_difference": -0.09, "mean_absolute_difference_as_percent_of_the_mean_size": 4.7, "mean_absolute_difference_in_changes_between_members_as_percent_of_their_mean_size": 6.2}, "rev-vdW-DF2 against r²SCAN+rVV10": {"on_each_member's_sign": {"agree": 2, "disagree": 0}, "on_each_pair's_order": {"agree": 1, "disagree": 0}, "mean_difference": -0.35, "mean_absolute_difference_as_percent_of_the_mean_size": 18.1, "mean_absolute_difference_in_changes_between_members_as_percent_of_their_mean_size": 68.8}, "RPBE against r²SCAN+rVV10": {"on_each_member's_sign": {"agree": 2, "disagree": 0}, "on_each_pair's_order": {"agree": 1, "disagree": 0}, "mean_difference": -0.575, "mean_absolute_difference_as_percent_of_the_mean_size": 29.8, "mean_absolute_difference_in_changes_between_members_as_percent_of_their_mean_size": 59.4}}}]}